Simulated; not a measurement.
{"material": "amorphous Zr₀.₇Er₀.₃O₁.₈₅ on 4H-SiC", "family": "amorphous insulators on GaN and silicon carbide", "design": {"channel": "4H-SiC", "host": "Zr", "guest": "Er", "share": 0.3, "nitrogen": 0}, "what": "one cell of amorphous Zr₀.₇Er₀.₃O₁.₈₅", "formula": "Er10Zr24O63", "method": "Quenched from the melt with the learned potential PET-MAD, which also gave the vibrations, and relaxed with its cell in r²SCAN (our DFT code). The gap with vibrations is from one snapshot, so its difference from the gap at rest is noisy. A gap is at Γ. It passes over one filled level for every 20 anions, and up to as many empty ones that are spread over fewer than ten atoms. The optical permittivity is from r²SCAN in VASP.", "check_against_measurements": {"summary": "Barriers for holes were compared with 18 photoemission values from three groups, mostly of simple oxides on GaN. A change of insulator within one group's values was 0.63 eV off, against 1.03 eV for predicting no change, but among the metal oxides alone it was hardly better than predicting no change. Barriers for electrons failed the same check (1.6 eV off, no better than no change), and oxynitrides, the interface's own dipole and the other properties are unchecked.", "properties": {"barrier for holes": {"bar": "missed, with an error in a change of 0.63 eV, where 0.5 was allowed and predicting no change gives 1.03", "least_change_taken_as_resolved": "0.65 eV"}}, "failed": {"barrier for electrons": "an error in a change of 1.63 eV, against a bar of 0.50 and 1.60 for predicting no change"}}, "known_limit": "Against 12 measured cases on GaN and SiC, ten of this method's conduction edges were within about 0.8 eV, as often high as low. MgO's was about 3 eV too low, and that of an oxide of Al and Ti 1.5 eV too high. So a change in the barrier for electrons between insulators was no better than predicting none. Where our DFT code holds a lanthanide's 4f shell in the core, it uses pslibrary's PAW files with an added f projector. That projector was set by agreement with VASP, so a repeat in VASP isn't wholly independent.", "caveats": ["The learned potential treated Er as Y. DFT has Er with its 4f shell in the core, so the edges leave out any 4f levels.", "By our own rule, a cell is partly crystallised if its cations' strongest Bragg peak is over half a perfect crystal's. Glassy ones have 0.15 to 0.4 of it, and some lie between.", "The hybrid's gaps of these glasses can miss those of real films by about 2 eV either way. Silica's is 9.9 eV against a measured 8.9 (Afanas'ev and Stesmans, 2000), and MgO's barriers on GaN are 2.3 eV for holes and 0.1 for electrons, against a measured 1.2 and 2.8 (Supardan and colleagues, 2019)."], "quench_ps": 14.4, "partly_crystallised": true, "density_g_cm3": 6.488, "optical_permittivity_zz": 4.425, "gap_ev": {"r2scan": 4.321, "hse06": 5.407, "dielectric_dependent_pbe0": 5.944, "dielectric_dependent_pbe0_with_vibrations": 5.764}, "cations": {"Er": {"anions_around": 7.1, "median_bond_angstrom": 2.294}, "Zr": {"anions_around": 6.458, "median_bond_angstrom": 2.127}}, "largest_force_left_ev_angstrom": 0.035, "structure_from_learned_potential": {"lattice_angstrom": [[10.803, 0.0, 0.0], [0.0, 10.803, 0.0], [0.0, 0.0, 10.803]], "sites_fractional": [["O", 0.7262, 0.2475, 0.2767], ["Er", 0.6362, 0.8772, 0.9386], ["Er", 0.2332, 0.4116, 0.2017], ["Er", 0.7839, 0.1012, 0.4137], ["O", 0.5746, 0.0078, 0.0985], ["O", 0.1079, 0.4898, 0.516], ["O", 0.6105, 0.5102, 0.7489], ["Zr", 0.9448, 0.9038, 0.9257], ["O", 0.253, 0.2957, 0.3769], ["Zr", 0.3226, 0.2956, 0.5527], ["O", 0.5085, 0.279, 0.6986], ["O", 0.7158, 0.5313, 0.2446], ["Er", 0.2763, 0.8421, 0.9064], ["O", 0.9109, 0.5347, 0.9334], ["O", 0.9122, 0.7838, 0.0921], ["O", 0.1706, 0.4972, 0.0172], ["O", 0.3701, 0.1049, 0.5519], ["Zr", 0.6316, 0.8674, 0.5578], ["O", 0.0771, 0.2565, 0.2069], ["O", 0.5945, 0.9958, 0.4223], ["O", 0.3368, 0.4868, 0.6054], ["Er", 0.889, 0.378, 0.2428], ["O", 0.391, 0.423, 0.8697], ["Zr", 0.6377, 0.3778, 0.6065], ["O", 0.1322, 0.0223, 0.2364], ["Zr", 0.5933, 0.8967, 0.2605], ["Zr", 0.3048, 0.9022, 0.5353], ["O", 0.8019, 0.7936, 0.8634], ["O", 0.1298, 0.2318, 0.5625], ["Zr", 0.5634, 0.3419, 0.8995], ["O", 0.8415, 0.4393, 0.6763], ["O", 0.0673, 0.2455, 0.9271], ["O", 0.1866, 0.7382, 0.5175], ["O", 0.998, 0.6863, 0.6793], ["Zr", 0.1598, 0.5972, 0.6677], ["Zr", 0.571, 0.6052, 0.1505], ["O", 0.7779, 0.0278, 0.9218], ["O", 0.9024, 0.4976, 0.4226], ["O", 0.3009, 0.0015, 0.0553], ["Zr", 0.7656, 0.6271, 0.4194], ["O", 0.9455, 0.2561, 0.4096], ["O", 0.7314, 0.2834, 0.8391], ["O", 0.9589, 0.0262, 0.0799], ["Zr", 0.0256, 0.6344, 0.047], ["Zr", 0.9114, 0.3494, 0.8775], ["Zr", 0.968, 0.9044, 0.2365], ["Zr", 0.2953, 0.771, 0.2332], ["O", 0.7414, 0.233, 0.566], ["O", 0.0922, 0.4372, 0.761], ["Zr", 0.4372, 0.0947, 0.7296], ["O", 0.3451, 0.7339, 0.0667], ["O", 0.4901, 0.7722, 0.8589], ["O", 0.5641, 0.5338, 0.9793], ["O", 0.0354, 0.5238, 0.2161], ["O", 0.4884, 0.1575, 0.9014], ["Zr", 0.4593, 0.599, 0.8219], ["Zr", 0.4309, 0.1315, 0.0808], ["O", 0.0863, 0.7639, 0.9294], ["O", 0.4499, 0.4661, 0.2311], ["O", 0.4769, 0.7163, 0.2835], ["O", 0.2675, 0.215, 0.7584], ["O", 0.4442, 0.1745, 0.2587], ["O", 0.3256, 0.9457, 0.7341], ["Er", 0.9684, 0.8633, 0.5692], ["Zr", 0.2161, 0.3651, 0.8906], ["Zr", 0.1063, 0.1059, 0.7254], ["O", 0.9687, 0.0095, 0.3988], ["O", 0.5778, 0.281, 0.0783], ["O", 0.9542, 0.9769, 0.746], ["O", 0.341, 0.9094, 0.3538], ["O", 0.2815, 0.6597, 0.7911], ["O", 0.8601, 0.3068, 0.0517], ["O", 0.4569, 0.7769, 0.5564], ["O", 0.7921, 0.9697, 0.569], ["O", 0.1365, 0.9865, 0.5785], ["O", 0.639, 0.7727, 0.1129], ["Zr", 0.1062, 0.1606, 0.3699], ["Er", 0.7555, 0.134, 0.0904], ["Er", 0.7792, 0.0987, 0.7291], ["Zr", 0.5492, 0.3156, 0.2838], ["O", 0.4966, 0.3382, 0.4648], ["O", 0.5939, 0.9856, 0.7164], ["O", 0.7537, 0.7222, 0.5927], ["O", 0.2788, 0.2574, 0.0537], ["O", 0.952, 0.223, 0.7181], ["O", 0.9329, 0.7491, 0.3907], ["Zr", 0.0707, 0.6194, 0.3776], ["Er", 0.817, 0.625, 0.7602], ["O", 0.775, 0.9791, 0.239], ["Er", 0.4271, 0.5899, 0.4508], ["O", 0.6823, 0.7845, 0.378], ["Zr", 0.975, 0.361, 0.5685], ["Zr", 0.1352, 0.1131, 0.0648], ["O", 0.1066, 0.7613, 0.2253], ["O", 0.1241, 0.0089, 0.8993], ["O", 0.2571, 0.596, 0.3187], ["O", 0.6236, 0.5305, 0.489]]}, "structure_after_r2scan": {"lattice_angstrom": [[10.859, 0.001, 0.045], [0.001, 10.491, -0.017], [0.045, -0.017, 10.941]], "sites_fractional": [["O", 0.7268, 0.2454, 0.2772], ["Er", 0.6377, 0.8775, 0.9427], ["Er", 0.232, 0.4118, 0.2003], ["Er", 0.7869, 0.1014, 0.4137], ["O", 0.5785, 0.0079, 0.097], ["O", 0.0997, 0.486, 0.5197], ["O", 0.6102, 0.5207, 0.7477], ["Zr", 0.9436, 0.9041, 0.9264], ["O", 0.2523, 0.2941, 0.3738], ["Zr", 0.3172, 0.2953, 0.5471], ["O", 0.5208, 0.2763, 0.7043], ["O", 0.7173, 0.5286, 0.2455], ["Er", 0.2736, 0.8422, 0.9071], ["O", 0.912, 0.538, 0.9311], ["O", 0.9095, 0.7826, 0.0906], ["O", 0.1736, 0.4989, 0.0213], ["O", 0.371, 0.1012, 0.554], ["Zr", 0.6318, 0.8694, 0.5558], ["O", 0.0801, 0.2564, 0.206], ["O", 0.599, 0.0017, 0.4219], ["O", 0.333, 0.4883, 0.5926], ["Er", 0.8901, 0.3751, 0.2433], ["O", 0.3944, 0.4242, 0.8683], ["Zr", 0.6397, 0.3827, 0.6086], ["O", 0.1295, 0.0161, 0.234], ["Zr", 0.596, 0.9008, 0.2598], ["Zr", 0.3025, 0.902, 0.5358], ["O", 0.7987, 0.7928, 0.8666], ["O", 0.1252, 0.227, 0.5588], ["Zr", 0.5663, 0.3414, 0.9015], ["O", 0.8391, 0.4435, 0.6741], ["O", 0.0712, 0.2488, 0.931], ["O", 0.1845, 0.7334, 0.5162], ["O", 0.998, 0.6916, 0.6814], ["Zr", 0.1599, 0.5981, 0.6657], ["Zr", 0.5736, 0.6024, 0.1525], ["O", 0.7775, 0.0314, 0.9218], ["O", 0.9004, 0.4924, 0.4202], ["O", 0.2997, 0.9948, 0.0612], ["Zr", 0.7664, 0.6247, 0.4196], ["O", 0.9451, 0.2522, 0.4027], ["O", 0.7351, 0.2856, 0.8425], ["O", 0.9571, 0.0292, 0.0796], ["Zr", 0.0274, 0.6327, 0.05], ["Zr", 0.9144, 0.3499, 0.8821], ["Zr", 0.9658, 0.9014, 0.2354], ["Zr", 0.2914, 0.7775, 0.2257], ["O", 0.7565, 0.2406, 0.5651], ["O", 0.0952, 0.4421, 0.7673], ["Zr", 0.4373, 0.0946, 0.7309], ["O", 0.3384, 0.7271, 0.0625], ["O", 0.4844, 0.7863, 0.8646], ["O", 0.5649, 0.5351, 0.9813], ["O", 0.0371, 0.5181, 0.2181], ["O", 0.4846, 0.1535, 0.9026], ["Zr", 0.461, 0.606, 0.8274], ["Zr", 0.4303, 0.1301, 0.0812], ["O", 0.0863, 0.763, 0.931], ["O", 0.4513, 0.4664, 0.2387], ["O", 0.4738, 0.7254, 0.2764], ["O", 0.2673, 0.2208, 0.7522], ["O", 0.4488, 0.1642, 0.2585], ["O", 0.3151, 0.9498, 0.7367], ["Er", 0.9642, 0.8638, 0.5675], ["Zr", 0.2184, 0.3692, 0.8899], ["Zr", 0.11, 0.1008, 0.7251], ["O", 0.9679, 0.0058, 0.3988], ["O", 0.5792, 0.2795, 0.0792], ["O", 0.953, 0.9743, 0.7461], ["O", 0.3285, 0.9116, 0.3581], ["O", 0.2841, 0.661, 0.7873], ["O", 0.8622, 0.3068, 0.0554], ["O", 0.4573, 0.7777, 0.5519], ["O", 0.7933, 0.974, 0.5693], ["O", 0.1321, 0.9818, 0.5779], ["O", 0.6428, 0.7725, 0.1129], ["Zr", 0.1057, 0.1564, 0.3679], ["Er", 0.7555, 0.1344, 0.0916], ["Er", 0.7816, 0.099, 0.7302], ["Zr", 0.55, 0.311, 0.2898], ["O", 0.4975, 0.3298, 0.4686], ["O", 0.5957, 0.9869, 0.713], ["O", 0.7574, 0.723, 0.5914], ["O", 0.2812, 0.2585, 0.0559], ["O", 0.9543, 0.2224, 0.7228], ["O", 0.9332, 0.7476, 0.3898], ["Zr", 0.0723, 0.6155, 0.3792], ["Er", 0.8222, 0.6287, 0.7578], ["O", 0.7766, 0.9811, 0.2395], ["Er", 0.4253, 0.5933, 0.4434], ["O", 0.6798, 0.7833, 0.3775], ["Zr", 0.9647, 0.3526, 0.5664], ["Zr", 0.1343, 0.1131, 0.0662], ["O", 0.1038, 0.7572, 0.2201], ["O", 0.1245, 0.0088, 0.9002], ["O", 0.2572, 0.597, 0.316], ["O", 0.6183, 0.532, 0.4861]]}, "run_times": ["r²SCAN and HSE06 on the channel's crystal in our DFT code (8 atoms): 8 s on 16 vCPUs (Intel Xeon).", "melt, quench and vibrations of the glass with PET-MAD, 6 runs (97 atoms): 1,962 to 2,021 s each on 4 vCPUs (AMD EPYC).", "r²SCAN relaxation of the glass in our DFT code, 6 runs (97 atoms): 93 to 653 s each on 16 vCPUs (AMD EPYC, Intel Xeon).", "levels of the glass in our DFT code, once with HSE06 and twice with dielectric-dependent PBE0, 6 runs (97 atoms): 244 to 417 s each on 16 vCPUs (AMD EPYC, Intel Xeon).", "melt and quench of the insulator on the channel with PET-MAD, 10 runs (274 atoms): 633 to 9,001 s each on 16 vCPUs (AMD EPYC, Intel Xeon).", "r²SCAN relaxation of the stack in our DFT code, 10 runs (370 atoms): 206 to 594 s each on 16 vCPUs (AMD EPYC, Intel Xeon)."]}